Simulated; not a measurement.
{"title": "Selective deposition: the packing of a layer of Si(nPr)(OMe)₃ [trimethoxy(propyl)silane] on bare Pt(111)", "series": [{"series": "Selective deposition: a layer of Si(nPr)(OMe)₃ [trimethoxy(propyl)silane] on each surface", "what_changes": "the surface"}, {"series": "Selective deposition: a layer of each inhibitor on bare Pt(111)", "what_changes": "the inhibitor"}], "layer": "a layer of SiC₆H₁₅O₃ from Si(nPr)(OMe)₃, held by C–Pt bonds", "equation": "Si(nPr)(OMe)₃ → SiC₆H₁₅O₃* + ½ H₂", "notation": "A star marks what is bound to the surface.", "method": {"slab": "The slab was cut from the bulk crystal, with 4 atomic layers. The lowest 2 are held at the bulk's places. Its pattern was then repeated in a wider cell. For this record DFT relaxed all but the 50 held atoms of the slab's 100 (Pt₁₀₀), in a periodic cell of 13.88 by 13.88 Å at 120° (1.67 nm²) that is 25 Å high.", "dft": "Plane-wave PAW DFT, with a cutoff of 570 eV (around which the plane waves fade out), a 2×2 mesh of k-points shifted from Γ by 0.5 and 0.5 of a step, Gaussian smearing of 0.2 eV and a dipole correction. Each gas is one molecule in a box, at the same cutoff. Structures were converged on r²SCAN+rVV10's own forces, nearly always to 0.04 eV/Å, and to 0.1 unless a doubt says otherwise, by our optimiser, in which a learned potential only chooses the next point. Each energy is then a single point with a search for lower electronic states, magnetic ones included. The values in optB88-vdW, rev-vdW-DF2 and RPBE are such single points on r²SCAN+rVV10's structures, and not those methods' own minima or saddles. RPBE has no dispersion term, so can put a state that dispersion binds, as it does a large adsorbed molecule, far too high.", "form": "Its form is the product of a first reaction on the clean face: scission of one of its C–H bonds. Our rule on r²SCAN+rVV10's rates picked it as the likeliest to last, of the forms that were calculated. The hydrogen that it leaves on the face is taken to go as H₂, with no barrier calculated. The fragment may well go on to lose more, which this layer leaves out.", "search": "Molecules were added one at a time, from 405 starts in all, which the potential PET-MAD (PET-MAD-S 1.6, learned from r²SCAN without spin), with D3(BJ) added, relaxed and ranked. The molecules could change their sites, and evenly spaced starts were tried too. The best were also annealed from 450 K with a second learned potential. At each listed coverage DFT took a few steps from the best few of each search, and relaxed the lowest. A lower packing may exist."}, "known_errors": ["This method's transition states missed our check against measurements: r²SCAN+rVV10 put 18 of 19, mostly of small molecules on silicon and metals, lower against the gas than experiments do, and was off by 0.38 eV on average (76% of their mean size, or 3.7 decades in a rate at 250 °C), and rev-vdW-DF2 by 0.30 eV (59%). A second check judged r²SCAN+rVV10's mean errors by pass marks that we fixed beforehand. Its measurements are mostly of small molecules, and its desorptions mostly of weakly bound ones, near 200 K. The 55 free-energy barriers to desorption from metals were 22% off, mostly too high, which passes, but is no better than guessing one value for all (rev-vdW-DF2 was 30% off, mostly too low, and misses). Without Au and Ag r²SCAN+rVV10's error is 32%, which would miss. The 31 on bare oxides and graphite were 18% off, which passes (rev-vdW-DF2 was 29% off, and misses). The 20 prefactors of desorption were 1.5 decades off, mostly too high, which only just passes, but is no better than guessing one value for all. The 16 free-energy barriers to a first reaction on metals were 26% off, mostly too low, which misses (rev-vdW-DF2 was 26% off, mostly too low, and misses). The 14 free-energy barriers to a layer's decomposition on metals were 51% off, mostly too high, which misses, and is no better than guessing one value for all (rev-vdW-DF2 was 50% off, and misses). The worst was four times too high, in a perfect layer that left its fragments no free site, and 3 more layers gave no value. The 10 chances that a precursor reacts at a collision were 4.2 decades off, too high in 8, which misses, and is no better than guessing one value for all (rev-vdW-DF2 was 4.0 decades off, too high in 8, and misses). About half of those references are our estimates from the dose that saturates a face, whereas the calculation is for its best site. The 12 chances that H₂ or CH₄ reacts at a collision with a metal were 1.6 decades off, too high in 12, which passes (rev-vdW-DF2 was 1.0 decades off, too high in 10, and passes). The 43 full layers' densities were 27% off, which misses. On metals the outcome was right for 42 of 43 molecules that react on heating, and 18 of 27 that leave whole, which misses. Another 5 of its slowest cases hadn't ended. No rate was checked for a precursor of Mo, Ru or Hf, on a native oxide, or for any precursor on a layer.", "Of 30 random early layers that were searched again, twice as hard and from another seed, 28 (nine on conductors) were compared in r²SCAN+rVV10, as the other two had since been given another form. The full layer's count changed in 10 (36%), by one molecule in seven and by two in three, so its density is rough. At the same coverage the mean energy of adding moved by 0.05 eV on average (4% of its mean size), either way. The first molecule's moved by over 0.1 eV in five, and by 0.69 eV (32%) at most.", "Every molecule takes one form, that of the first on the clean face, and counts only if it lies about as close to the face as that. Later reactions, such as further bonds to the face or cross-links, are left out, as are the barriers to adding each molecule. The cell holds a whole number of molecules, so the density comes in steps of 0.60 per nm². A real layer has disorder and gaps that so small a cell can't show.", "Energies are electronic ones, extrapolated to no smearing, with no zero-point, thermal or entropy terms and no spin–orbit coupling. They hold for this slab and coverage, and the slab's size wasn't varied for this case.", "These are calculated steps on ideal slabs, and no forecast of whether or where a film grows, even where the methods agree. A rule that we built on such steps called 22 of 50 published cases of selective deposition rightly (44%), where always saying “no selectivity” gets 25."], "coverages": {"about": "An energy of adding is the equation's, for each molecule that was added since the row before, and is negative where that is favourable. Heights are those of each molecule's top atom above the clean face's four highest heavy atoms. The hidden share and the widest opening (a circle's diameter) are of the molecules' van der Waals spheres, seen from straight above. The spacing is the mean distance to the nearest molecule's foot. Charges are Bader's, for each molecule's largest fragment. All but the energies are r²SCAN+rVV10's.", "in_order": [{"molecules": 0, "per_nm2": 0.0, "dipole_e_Å": 0.0, "work_function_eV": 5.81}, {"molecules": 1, "per_nm2": 0.6, "energy_of_adding_eV": {"r²SCAN+rVV10": -1.28, "rev-vdW-DF2": -0.84, "optB88-vdW": -0.96, "RPBE": 1.37}, "bonds_to_the_face": {"C–Pt": {"for_each_molecule": 1.0, "mean_Å": 2.09}, "O–Pt": {"for_each_molecule": 2.0, "mean_Å": 2.34}}, "heights_Å": [6.3], "spacing_Å": 13.9, "hidden_share": 0.31, "widest_opening_Å": 7.9, "charge_e": 0.09, "dipole_e_Å": 1.16, "work_function_eV": 4.55}, {"molecules": 2, "per_nm2": 1.2, "bonds_to_the_face": {"C–Pt": {"for_each_molecule": 1.0, "mean_Å": 2.09}}, "heights_Å": [6.3, 6.3], "spacing_Å": 7.2, "hidden_share": 0.6, "widest_opening_Å": 5.8, "charge_e": 0.0, "dipole_e_Å": 1.67, "work_function_eV": 4.0}, {"molecules": 3, "per_nm2": 1.8, "is": "the full layer", "bonds_to_the_face": {"C–Pt": {"for_each_molecule": 1.0, "mean_Å": 2.09}}, "heights_Å": [6.4, 6.4, 6.6], "spacing_Å": 5.4, "hidden_share": 0.89, "widest_opening_Å": 1.7, "charge_e": -0.05, "dipole_e_Å": 1.95, "work_function_eV": 3.71}, {"molecules": 4, "per_nm2": 2.4, "is": "one more than the full layer", "bonds_to_the_face": {"C–Pt": {"for_each_molecule": 1.0, "mean_Å": 2.09}, "O–Pt": {"for_each_molecule": 0.2, "mean_Å": 2.34}}, "heights_Å": [5.8, 6.2, 6.2, 6.5], "spacing_Å": 5.7, "hidden_share": 0.98, "widest_opening_Å": 0.8, "charge_e": -0.08, "dipole_e_Å": 2.21, "work_function_eV": 3.42}]}, "full_layer": {"criterion": "By our own criterion the layer is full once further molecules would each gain over 0.5 eV less than the first, on average. That is the least limit that we use.", "molecules": 3, "per_nm2": 1.8, "count_by_each_method_among_the_listed_coverages": {"r²SCAN+rVV10": 3, "rev-vdW-DF2": 3, "optB88-vdW": 3, "RPBE": 2}}, "values": [{"quantity": "the energy of adding the first molecule", "eV": {"r²SCAN+rVV10": -1.28, "rev-vdW-DF2": -0.84, "optB88-vdW": -0.96, "RPBE": 1.37}, "agreement": "The slab's 3 methods with dispersion agree on the sign, and span 0.44 eV, or 34% of r²SCAN+rVV10's value. RPBE, without dispersion, has the opposite sign to r²SCAN+rVV10."}, {"quantity": "the mean energy of adding a molecule, up to the full layer", "eV": {"r²SCAN+rVV10": -1.1, "rev-vdW-DF2": -0.71, "optB88-vdW": -0.93, "RPBE": 1.58}, "agreement": "The slab's 3 methods with dispersion agree on the sign, and span 0.39 eV, or 35% of r²SCAN+rVV10's value. RPBE, without dispersion, has the opposite sign to r²SCAN+rVV10."}], "notes": ["On a 3×3 mesh of k-points, r²SCAN+rVV10 moves the first molecule's energy by +0.02 eV (1%).", "On a 3×3 mesh of k-points, r²SCAN+rVV10 moves the full layer's mean energy by +0.02 eV (2%)."], "structure": {"about": "The full layer as r²SCAN+rVV10 relaxed it, in Å, without the hydrogens on carbon. The vacuum lies along +z.", "cell_in_the_plane": [[13.88, 0.0], [-6.94, 12.02]], "molecules": ["Si -1.38 7.17 15.76; C -4.55 7.72 16.13; C -4.11 6.30 15.81; C -2.77 6.16 15.08; C -1.33 6.01 18.17; O -1.36 7.21 17.40; C 1.29 6.68 15.85; O 0.01 6.43 15.26; C -1.81 9.90 16.00; O -1.28 8.76 15.33", "Si 4.16 2.35 15.77; C 1.04 1.91 17.06; C 1.36 2.23 15.60; C 2.64 1.57 15.07; C 4.36 1.02 18.08; O 4.27 2.26 17.41; C 6.82 1.85 15.80; O 5.53 1.58 15.21; C 4.93 4.96 16.05; O 4.13 3.95 15.44", "Si 4.19 11.97 15.83; C 5.15 8.89 16.08; C 6.21 9.94 15.78; C 5.73 11.24 15.12; C 4.90 12.27 18.42; O 4.02 11.73 17.45; C 3.36 14.52 16.13; O 4.26 13.58 15.55; C 1.84 10.55 16.02; O 2.77 11.33 15.27"], "atoms_of_the_face_that_they_are_bonded_to": "Pt 2.76 1.60 12.98; Pt -2.80 6.40 13.01; Pt 5.57 11.19 13.03"}, "run_times": ["search for a layer's packing with the learned potential PET-MAD and D3(BJ), 5 runs (125 to 225 atoms): 373 to 1,492 s each on 32 vCPUs (AMD EPYC).", "r²SCAN+rVV10 relaxation, with the learned potential PET-MAD choosing the steps, 3 runs (100 to 150 atoms): 79 to 433 s each on 16 vCPUs (AMD EPYC, Intel Xeon).", "r²SCAN+rVV10 single point, with a search for lower electronic states, 7 runs (100 to 200 atoms): 1,229 to 6,664 s each on 16 vCPUs (AMD EPYC, Intel Xeon).", "anneals by molecular dynamics, and relaxations with a learned potential, and not DFT, 4 runs (125 to 200 atoms): 149 to 310 s each on one shared H100.", "r²SCAN+rVV10 start of a relaxation, with the learned potential PET-MAD choosing the steps, 20 runs (125 to 200 atoms): 195 to 1,084 s each on 16 vCPUs (AMD EPYC, Intel Xeon).", "r²SCAN+rVV10 relaxation of a molecule in the DFT code, with the learned potential PET-MAD choosing the steps, 2 runs (2 to 26 atoms): 24 to 124 s each on 8 vCPUs (AMD EPYC, Intel Xeon).", "r²SCAN+rVV10 single point of a molecule in the DFT code, with a search for lower electronic states, 2 runs (2 to 26 atoms): 29 to 124 s each on 8 vCPUs (AMD EPYC, Intel Xeon).", "search for a layer's weakest molecule with the learned potential PET-MAD and D3(BJ) (175 atoms): 100 s on 16 vCPUs (Intel Xeon).", "rev-vdW-DF2 single point, with a search for lower electronic states, 6 runs (100 to 200 atoms): 765 to 2,548 s each on 16 vCPUs (AMD EPYC, Intel Xeon).", "optB88-vdW single point, with a search for lower electronic states, 6 runs (100 to 200 atoms): 795 to 1,587 s each on 16 vCPUs (AMD EPYC, Intel Xeon).", "RPBE single point, with a search for lower electronic states, 6 runs (100 to 200 atoms): 728 to 1,358 s each on 16 vCPUs (AMD EPYC, Intel Xeon).", "rev-vdW-DF2 single point of a molecule in the DFT code, with a search for lower electronic states, 2 runs (2 to 26 atoms): 18 to 38 s each on 8 vCPUs (AMD EPYC).", "optB88-vdW single point of a molecule in the DFT code, with a search for lower electronic states, 2 runs (2 to 26 atoms): 18 to 42 s each on 8 vCPUs (AMD EPYC).", "RPBE single point of a molecule in the DFT code, with a search for lower electronic states, 2 runs (2 to 26 atoms): 11 to 24 s each on 8 vCPUs (AMD EPYC).", "r²SCAN+rVV10 single point, with a search for lower electronic states, 3 runs (100 to 175 atoms): 2,353 to 3,298 s each on 32 vCPUs (AMD EPYC)."]}